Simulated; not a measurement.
{"formula": "Pb5O4(SO4)", "space_group": "P2_1/c", "property": "doping limits", "method": {"name": "r²SCAN supercells of the charged native defects, at one k-point, corrected for their size, and set against HSE06's band edges", "program": "VASP 6.6.1, with our DFT code for the band edges and the permittivity, and pydefect 0.10.1 for the correction", "known_error": "Where two crystals' limits differed by 0.75 eV or more, the one with the lower value had reached the higher measured carrier density in 26 of 26 p-type pairs, mostly against three oxides, and 36 of 47 n-type ones, and in wide gaps the limits can be too hopeful by 0.7 eV or more."}, "notes": ["A limit is the Fermi level at which the first of these native defects costs nothing, and says nothing of whether a dopant dissolves or is shallow.", "The remaining notes are on the crystal's structure and ground state.", "The gap in r²SCAN is typically 20 to 30% too narrow, by our tests.", "With spin–orbit coupling a gap in r²SCAN is usually too narrow, so it needn't be nearer the real one than the gap without."], "caution": "The crystal's structure or ground state is in some doubt; see the notes after the results.", "values": {"host_band_gap_eV": 3.45, "p_type_limit_above_valence_band_eV": 0.98, "n_type_limit_below_conduction_band_eV": null, "growth_for_these_limits": "the best for each doping"}, "structure": {"cell": {"a": 7.324, "b": 11.988, "c": 11.62, "beta": 91.23}, "sites": [["Pb", "4e", 0.1039, 0.2382, 0.3824], ["Pb", "4e", 0.1226, 0.5901, 0.8925], ["Pb", "4e", 0.1363, 0.5856, 0.3804], ["Pb", "4e", 0.3764, 0.7484, 0.6184], ["Pb", "4e", 0.3772, 0.0618, 0.6156], ["S", "4e", 0.3579, 0.0988, 0.1527], ["O", "4e", 0.1331, 0.7325, 0.4929], ["O", "4e", 0.1319, 0.0841, 0.4902], ["O", "4e", 0.1422, 0.668, 0.2107], ["O", "4e", 0.2025, 0.1757, 0.1259], ["O", "4e", 0.3244, -0.0104, 0.0993], ["O", "4e", 0.3741, 0.0863, 0.2808], ["O", "4e", 0.3904, 0.5946, 0.005], ["O", "4e", 0.4709, 0.6514, 0.3887]], "relaxed_in": "r²SCAN", "starting_structure": "a measured one from the Crystallography Open Database"}, "ground_state": {"method": "r²SCAN", "program": "our DFT code", "energy_above_hull_meV_per_atom": 0, "magnetic_order": "none"}, "notes_on_the_results": {"notes": ["The limits are from vacancies of Pb, S and O; the vacancy of a whole SO₄ ion; interstitial Pb, S and O; the antisites O on Pb, O on S, Pb on O and S on O. Of the sites of Pb and O, only three each were calculated. Net charges are in brackets, with any spin. With its electrons paired, each is taken at its usual charges, or, if it has none, at growing charges of both signs, up to one that is too great for it, and beyond 4 only as far as its ions' full charges lead. Unpaired electrons are tried where one of those states has a level for them. A listed state needn't be the defect's stable one anywhere in the gap, and at a high charge may include carriers that the host traps beside it. No molecular ion was calculated as an interstitial. The supercell has 112 atoms, and its images lie 13.6 Å apart. There, at one mean-value k-point, away from Γ, VASP relaxed 109 defect structures with PBEsol, and then, with r²SCAN, each defect's best at each charge that it held. A relaxation stops, often at its first step in the second functional, once it is predicted to gain under 4 meV more in the first or 8 meV in the second, and that gain is counted. One that runs out of steps may have up to 50 meV left. The size correction (after Kumagai and Oba) uses a static permittivity of 14 to 22 by axis.", "Aligned by the mean electrostatic potential, HSE06's valence-band top lies 0.39 eV below r²SCAN's, and its conduction-band bottom 0.16 eV above r²SCAN's, whose gap is 2.89 eV with the supercell's settings. These values leave out spin–orbit coupling, which narrows the ground state's gap by 0.13 eV. The chemical potentials are bounded by the crystal's competing phases, calculated in our DFT code with r²SCAN at 0 K, and by O₂ at 1000 K and 1 bar, with free energies from CODATA and the NIST-JANAF tables. Any lower form of its own formula is ignored.", "p-type limit: 0.98 eV, counted from the valence-band top into the gap. With the Fermi level there, the SO₄ vacancy (2+) costs nothing. This is in the growth that favours p-type doping most, with chemical potentials, counted from the elements at 0 K, of −1.42 eV for Pb, −3.85 eV for S and −1.10 eV for O, in equilibrium with O₂ gas at 1000 K and 1 bar and solid Pb₂O(SO₄) from the Materials Project.", "In that growth, with the Fermi level at the valence-band top, the formation energies, in the order in which the donors would pin it, are −1.95 eV for the SO₄ vacancy (2+), −1.69 eV for the O vacancy (2+), −1.79 eV for interstitial Pb (4+), −0.68 eV for interstitial Pb (2+), 1.14 eV for Pb on O (4+), 1.42 eV for Pb on O (3+, spin 1/2), 0.50 eV for the O vacancy (+, spin 1/2), 1.84 eV for Pb on O (2+), 1.73 eV for interstitial Pb (+, spin 1/2), 3.58 eV for S on O (2+), 3.85 eV for O on Pb (2+), 3.10 eV for O on Pb (+, spin 1/2), 3.63 eV for Pb on O (+, spin 1/2) and 4.01 eV for S on O (+, spin 1/2). Where a defect costs more at a greater charge, by these energies it never takes that charge with the Fermi level in the gap. For interstitial S (6+), O on S (2+) and a lower form of Pb on O (4+) there is only a rough estimate from PBEsol, by which each would pin the Fermi level later. Around the SO₄ vacancy (2+), its 11 nearest Pb (at first 3.60 to 4.19 Å away) move by up to 0.3 Å outwards, counted from where the ion's middle was.", "n-type limit: not settled, since the atoms didn't settle around one form of O on Pb (4−), which might pin first. The structures that did settle put it at 0.53 eV or more, counted from the conduction-band bottom into the gap. With the Fermi level at that value, the Pb vacancy (2−) costs nothing. This is with chemical potentials, counted from the elements at 0 K, of −0.38 eV for Pb, −0.95 eV for S and −2.12 eV for O, in equilibrium with solid PbO from the Materials Project and solid PbS from the Materials Project.", "In that growth, with the Fermi level at the conduction-band bottom, the formation energies, in the order in which the acceptors would pin it, are −1.05 eV for the Pb vacancy (2−), −1.03 eV for interstitial O (2−), −0.95 eV for O on Pb (4−), −0.57 eV for the S vacancy (6−), 0.32 eV for the S vacancy (5−, spin 1/2), 0.67 eV for O on Pb (3−, spin 1/2), 2.20 eV for O on S (6−), 1.87 eV for O on Pb (2−), 0.94 eV for interstitial O (−, spin 1/2), 4.42 eV for O on S (4−), 2.51 eV for Pb on O (2−), 1.50 eV for the Pb vacancy (−, spin 1/2), 5.46 eV for O on S (3−, spin 1/2), 3.63 eV for O on Pb (−, spin 1/2), 8.07 eV for O on S (2−) and 9.87 eV for O on S (−, spin 1/2). For a lower form of O on S (2−), a lower form of O on S (6−), O on S (5−), a lower form of Pb on O (2−), Pb on O (4−) and Pb on O (−) there is only a rough estimate from PBEsol, by which each would pin the Fermi level later. Around the Pb vacancy (2−), its 3 nearest O (at first 2.26 to 2.30 Å away) move by 0.2 to 0.6 Å outwards.", "HSE06 often falls short in a gap this wide. DD-RSH-CAM, a hybrid whose exact exchange follows the crystal's screening in r²SCAN, puts the band edges 4.3 eV apart, by our DFT code and without spin–orbit coupling. In oxides that is often 0.5 eV or more too wide. With its edges in place of HSE06's, the same defects would give a p-type limit of 1.53 eV. In our tests on four oxides and nitrides, published n-type limits lay within about 0.2 eV of DD-RSH-CAM's, and three p-type ones between the two hybrids'.", "Interstitial Pb (3+), O on Pb (4+), O on Pb (3+), O on S (4+), S on O (4+) and S on O (3+) are left out, since each doesn't hold that charge here, and takes electrons from the valence band or from distant atoms. O on S (8−), O on S (7−), S on O (2−) and S on O (−) are left out, since each doesn't hold that charge here, and gives electrons to the conduction band or to distant atoms. Whether a defect holds a charge was tested only in PBEsol or r²SCAN, so a state that is left out might be held with the Fermi level between r²SCAN's band edge and HSE06's. A hole or an electron in a wide orbital that is made of a band's own states is taken to move with that band's edge from r²SCAN to HSE06. The formation energies above include that change, which is 0.78 eV for O on Pb (2+).", "The remaining notes are on the crystal's structure and ground state.", "The ground state's band edges weren't searched for again with spin–orbit coupling, so its gap with that may be too wide."]}, "run_times": {"this_property": ["Our DFT code, r²SCAN single point, 2 runs (56 atoms): 18 s (8 k-points) and 55 s (40 k-points) on 16 vCPUs (Intel Xeon).", "Our DFT code, HSE06 single point with band energies (56 atoms, 6 k-points, bands at 1 k-point): 5.1 min on 32 vCPUs (Intel Xeon).", "Our DFT code, r²SCAN single point with band energies (56 atoms, 24 k-points, bands at 4 k-points): 36 s on 16 vCPUs (Intel Xeon).", "Our DFT code, r²SCAN DFPT Γ-point phonons, permittivity and Born charges with their ground state (56 atoms, 16 k-points, further k-points of its own for the field's response): 11 min on 16 vCPUs (Intel Xeon).", "pydefect, finite-size charge corrections, 139 runs: 2 to 4 s each on 4 vCPUs, summing to 5.8 min.", "Our DFT code, r²SCAN DFPT permittivity and Born charges with their ground state (56 atoms, 16 k-points, further k-points of its own for the field's response): 1.9 min on 16 vCPUs (Intel Xeon).", "Our DFT code, RPA@r²SCAN dielectric matrix at one q-point with its ground state (56 atoms, 2 k-points, 4,255 empty bands, 100 eV screening cutoff): 13 min on 16 vCPUs (Intel Xeon).", "Our DFT code, DD-RSH-CAM single point (56 atoms, 6 k-points): 3.2 min on 32 vCPUs (AMD EPYC).", "Our DFT code, DD-RSH-CAM's screened stand-in single point with band energies (56 atoms, 6 k-points, bands at 1 k-point): 6.0 min on 32 vCPUs (Intel Xeon).", "Its runs, timed or not, include those on the perfect crystal, and any on an element, but not those behind its hull of competing phases."]}}